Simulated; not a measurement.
{"formula": "Be2SiO4", "space_group": "R-3", "property": "the formation energy and the cohesive energy", "method": {"name": "the RPA on formation and cohesion, starting from the crystal as relaxed in r²SCAN", "program": "VASP 6.6.1", "as_run": ["VASP calculated the energy by the RPA, with exact exchange, on r²SCAN's orbitals, for the structure that r²SCAN relaxed, and moved no atom."], "by_quantity": ["formation energy, cohesive energy: RPA"], "in_general": "Exact exchange plus correlation in the random-phase approximation (RPA), on r²SCAN's orbitals, for the relaxed crystal, its elements and most free atoms, without vibrations. It takes metals and magnets. In our tests it missed 41 measured formation enthalpies by 0.05 eV per atom on average, and r²SCAN by 0.07. Twelve light insulators' cohesive energies were 0.1 to 0.4 eV per atom below the measurements in Goldzak et al. (2022). VASP gives the exchange and correlation energies. In a second check, our DFT code repeats them for the crystal and most elements, but no free atom. Our own scripts combine and extrapolate runs with several cutoffs, k-meshes, boxes and frozen cores.", "caveats": ["In our tests the RPA bound most nonmagnetic oxides and fluorides too weakly, usually by under 0.1 eV per atom, and at worst by about 0.2.", "The error is judged from the changes with the k-mesh and from tests against a second program. The cohesive energy's error also has an allowance for the free atoms, which is largest, and partly a guess, for an open d shell. Both errors leave out the RPA's own error.", "The RPA's orbitals, r²SCAN's and not PBEsol's, were chosen here partly because they matched measured energies and volumes slightly better, in tests that may have included this crystal."]}, "notes": ["VASP calculated the energy by the RPA, with exact exchange, on r²SCAN's orbitals, for the structure that r²SCAN relaxed, and moved no atom.", "The exact exchange has a correction for the frozen outer core of Si, from separate runs with and without those shells in the valence.", "The error is judged from the changes with the k-mesh and from tests against a second program. The cohesive energy's error also has an allowance for the free atoms, which is largest, and partly a guess, for an open d shell. Both errors leave out the RPA's own error. Between two forms of one formula the elements cancel, which usually leaves an error of 0.01 to 0.025 eV per atom. The calculations went as far as 16 k-points for Be₂SiO₄, with reduced cutoffs on the finest mesh."], "values": {"formation_energy_by_the_RPA_in_eV_per_atom": -3.08, "cohesive_energy_by_the_RPA_in_eV_per_atom": 6.04}, "structure": {"cell": {"a": 12.465, "c": 8.241}, "sites": [["Be", "18f", 0.0156, 0.21, 0.4156], ["Be", "18f", 0.0174, 0.2117, 0.0844], ["Si", "18f", 0.0159, 0.2115, 0.7499], ["O", "18f", 0, 0.6671, 0.5834], ["O", "18f", 0.0868, 0.2089, 0.5847], ["O", "18f", 0.0881, 0.2095, 0.2498], ["O", "18f", 0.0877, 0.2098, 0.9152]], "relaxed_in": "r²SCAN", "starting_structure": "a measured one from the Crystallography Open Database"}, "notes_on_the_results": {"notes": ["Formation energy by the RPA: −3.08 ± 0.03 eV per atom, from hcp Be (space group P6_3/mmc), Si (space group Fd-3m) and O₂ molecules, whose energies were found beforehand. Solid Be and Si are as r²SCAN+rVV10 relaxed them.", "r²SCAN itself gives a formation energy of −3.012 eV per atom. In our tests the RPA bound most nonmagnetic oxides and fluorides too weakly, usually by under 0.1 eV per atom, and at worst by about 0.2.", "Cohesive energy by the RPA: 6.04 ± 0.05 eV per atom, from free atoms, without zero-point motion. For comparison, it gives 3.19 for hcp Be, 4.46 for Si and 2.46 for O₂ molecules, in eV per atom.", "r²SCAN itself gives a cohesive energy of 6.39 eV per atom. On the same structure as the RPA, exact exchange alone gives 4.6 eV per atom."], "on_the_method": {"uncertainty_of_the_calculation": {"formation energy": "0.03 eV per atom", "cohesive energy": "0.05 eV per atom"}}}, "run_times": {"this_calculation": ["Choice of k-meshes: 2 s on 4 vCPUs (AMD EPYC).", "VASP, r²SCAN ground state, 4 runs (42 atoms): from 2.1 min (2×2×2 k-mesh) to 28 min (6×6×6 k-mesh) on 16 vCPUs, summing to 39 min.", "VASP, RPA@r²SCAN total energy with its ground state (42 atoms, 2 k-points, 640 eV cutoff, all bands, 427 eV response cutoff): 7.3 h on 32 vCPUs (Intel Xeon).", "VASP, EXX@r²SCAN energy with its ground state, 2 runs (42 atoms, 2 k-points): 3.2 to 4.2 min each on 16 vCPUs.", "VASP, RPA@r²SCAN total energy at reduced cutoffs with its ground state (42 atoms, 2 k-points, 480 eV cutoff, bands to 220 eV, 150 eV response cutoff): 16 min on 16 vCPUs (AMD EPYC).", "VASP, RPA@r²SCAN total energy at reduced cutoffs with its ground state, 2 runs (42 atoms, 480 eV cutoff, bands to 220 eV, 150 eV response cutoff): 33 min (2×2×2 k-mesh) and 1.7 h (16 k-points) on 32 vCPUs.", "Together these used 321 vCPU-hours."]}}